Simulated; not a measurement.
{"formula": "InSnF3", "space_group": "Cm", "property": "second-order optical susceptibility", "method": {"name": "r²SCAN perturbation theory to third order, for the electrons at low frequency with the ions held, on the structure from r²SCAN+rVV10", "program": "The DFT code, with our own scripts for the figures over directions", "known_error": "In our tests on 17 crystals with gaps over 1.5 eV in r²SCAN, a main entry was typically 15% from the one measured with infrared light and at worst 3 times it, in NaNO₂, and small entries were far rougher."}, "notes": ["The response has local fields but no excitons, and keeps r²SCAN's own gap, which is about 2.1 eV on its k-mesh, though a mesh can miss the band edges.", "d is half of χ⁽²⁾, in Voigt's notation with x along a, y along b and z normal to both. Symmetry, and Kleinman's at low frequency, gives the entries that aren't listed, and all change sign in the inverted crystal.", "A powder's d is Kurtz and Perry's root mean square over orientations, which ignores phase matching. The largest d is a size, without its sign.", "Where a cation has a lone pair, as Pb, Bi and Sn can, r²SCAN can greatly overstate the polar distortion, as it did in PbTiO₃ and Sn₂P₂S₆.", "The values leave out spin–orbit coupling.", "The remaining notes are on the crystal's structure and ground state.", "The gap of a halide in r²SCAN+rVV10 is typically 25 to 35% too narrow, by our tests."], "structure": {"cell": {"a": 8.89, "b": 4.154, "c": 6.189, "beta": 122.66}, "sites": [["In", "2a", 0, 0, 0], ["Sn", "2a", 0.4859, 0, 0.4767], ["F", "2a", 0.0701, 0, 0.64], ["F", "2a", 0.5484, 0, 0.8588], ["F", "2a", 0.7519, 0, 0.5947]], "relaxed_in": "r²SCAN+rVV10", "starting_structure": "a calculated one, made by putting other elements into a structure from the Materials Project or the Crystallography Open Database and relaxing it with the learned potential PET-OMat"}, "values": {"powder_d_pm_per_V": 9.8, "largest_d_with_pump_and_harmonic_polarised_alike_pm_per_V": 16.6, "light_polarised_for_that_d": "at θ = 68° from z and φ = 122° from x", "d_pm_per_V": {"d12": 11.1, "d32": -7.61, "d33": 6.71, "d13": 5.04, "d31": -2.2, "d11": -0.63}, "refractive_indices_for_light_polarised": {"at θ = 20° from z and φ = 0° from x": 2.007, "along b": 2.101, "at θ = 70° from z and φ = 180° from x": 2.118}, "miller_ratio_pm_per_V": 0.27}, "ground_state": {"method": "r²SCAN+rVV10", "program": "dft", "energy_above_hull_meV_per_atom": 97, "magnetic_order": "none"}, "notes_on_the_results": {"notes": ["Miller's ratio is the powder's d over the cube of the mean linear susceptibility. The run bounds its own numerical error at 0.05 pm/V in an entry of d.", "The remaining notes are on the crystal's structure and ground state.", "The crystal's relaxation began in space group P1 with 5 atoms in the primitive cell, and ended within 0.03 Å of the higher symmetry of space group Cm."]}, "run_times": {"this_property": ["r²SCAN DFPT Raman tensors and χ⁽²⁾ with their ground state (5 atoms, 120 k-points, further k-points of its own for the field's response): 41 s on 16 vCPUs (Intel Xeon)."]}}